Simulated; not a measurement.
{"material": "amorphous SiO₂/largely crystalline HfO₂ with an oxide layer of 50% Lu and 50% Tl", "family": "dipole layers between amorphous silica and largely crystalline hafnia", "design": {"dopant": "Tl", "codopant": "Lu", "share": 50}, "added_cations_1e14_per_cm2": {"Lu": 3.63, "Tl": 3.63}, "method": "Learned potentials made this structure. NEP89 quenched the two films, and PET-MAD relaxed them, and then, with every mass set to 25 u, melted the middle of the stack at 5000 K, held it at 3200 K for 4.5 ps, cooled it to 1400 K in 9 ps and then to 100 K, and relaxed it. r²SCAN at 500 eV (PAW, Γ point, dipole correction) then relaxed it for up to 12 steps, towards 0.12 eV/Å. Atoms tagged 0 stayed where the potentials put them, and those tagged 2 moved as one body. The undoped stacks' and crystalline oxides' values were calculated beforehand in the DFT code, with the same PAW files. A threshold shift is the vacuum step of a blank, which is the same stack with a layer of HfO₂, less this stack's.", "check_against_measurements": "This method missed its check: for six elements, differences between mean shifts were 0.32 V off, where 0.25 was allowed and predicting no change gives 0.44. That supports a large change's direction, and not its size. The other quantities are unchecked. No measured shift was compared for Lu. No measured shift was compared for Tl.", "limits": "There is no silicon channel, gate metal or fixed charge, and the layer was put at the interface by hand. The potentials have no explicit long-range electrostatics. PET-MAD's energies favour large dipoles more than r²SCAN's do, so it probably exaggerates differences between layers. The slab's free faces can set its gap. The melt's height is fixed by an assumed volume for each oxide, which the added thickness mostly repeats.", "note": "This is one small glass. Its step scatters from glass to glass by 0.6 to 1.2 V, depending on the layer, so only the mean of many is a prediction. A state's shares are as the DFT code divides it among the atoms, and another division would give other shares.", "zero_of_the_shifts": "The blank only adds HfO₂ to HfO₂, which should shift nothing, yet its vacuum step lies 0.26 ± 0.05 V from that of the stack with no layer, for an unknown cause. So the zero of these shifts is unsure by about that much, and those from the blank were mostly more negative than the measured ones.", "threshold_shift_of_all_cells_V": {"mean": -0.734, "standard_error": 0.084, "cells": 125, "mean_from_the_stack_with_no_layer": -0.454}, "r2SCAN": {"vacuum_step_hafnia_less_silica_eV": 0.221, "slab_gap_eV": 3.236, "highest_filled_state_shares": {"Si": 0.02, "O": 0.58, "Hf": 0.02, "Lu": 0.02, "Tl": 0.37}, "lowest_empty_state_shares": {"Si": 0.05, "O": 0.4, "Hf": 0.0, "Lu": 0.0, "Tl": 0.56}, "threshold_shift_V": -2.304, "largest_force_left_eV_per_angstrom": 0.095, "dopants": {"Lu": {"effective_coordination_number": 5.17, "oxygen_bond_angstrom": 2.207, "share_of_its_oxygens_on_Si": 0.67, "share_of_its_oxygens_on_Hf": 0.44}, "Tl": {"effective_coordination_number": 2.86, "oxygen_bond_angstrom": 2.572, "share_of_its_oxygens_on_Si": 0.93, "share_of_its_oxygens_on_Hf": 0.07}}, "Si_O_Si_bridges": 41, "oxygens_on_one_Si": 14, "O_O_bonds": 0}, "structure_from_the_learned_potentials": {"cell_angstrom": [10.5, 10.5, 29.0], "elements": "Si Si Si O O Si O Si O O O O O Si O Si O Si O O O Si O O Si O O O O O Si Si Si O Si Si O Si O O O O Si O Si O O O O O Si Si O O O Si Si O O O Si O O Si O O O O O O O O Hf O O O Hf O O O O O O O O O O O Hf Hf O O O O Hf O Hf Hf Hf Hf Hf O O O O Hf O Hf O Hf Hf O O O O Hf O O Hf O Hf Hf Hf O O Hf Hf O Hf Hf O O O O Hf O O O O O O O O O O Lu O O O O Tl Tl O O Lu Lu Tl Lu O Tl", "tags": "1000001001111010101000100000111111001100000110100011111111101111011010001222122122122221111112211121212112121222112111222112211122122121112212211111111111111111", "positions_angstrom": [[4.434, 6.074, 11.847], [4.351, 6.326, 8.798], [2.448, 8.462, 7.949], [2.838, 4.144, 6.109], [7.627, 9.33, 5.251], [5.653, 1.527, 7.698], [5.212, 0.723, 8.981], [7.677, 0.293, 5.945], [6.146, 0.677, 6.379], [1.749, 1.968, 12.531], [8.562, 5.768, 12.453], [3.882, 6.01, 10.314], [3.429, 4.534, 15.746], [7.079, 5.138, 6.051], [5.469, 9.262, 13.25], [1.261, 4.443, 6.359], [1.465, 3.456, 10.441], [0.442, 7.311, 6.3], [4.702, 9.302, 10.606], [1.574, 8.473, 6.565], [0.241, 3.421, 5.557], [9.214, 2.897, 5.874], [9.848, 2.721, 11.912], [8.537, 1.519, 5.215], [8.112, 7.9, 5.881], [5.745, 7.101, 8.639], [7.882, 7.853, 7.502], [10.353, 6.924, 7.75], [9.612, 4.174, 9.712], [8.972, 8.027, 16.263], [0.221, 7.389, 9.38], [8.9, 3.054, 10.647], [7.509, 5.477, 11.298], [0.95, 6.042, 10.013], [7.291, 6.694, 8.491], [4.309, 4.074, 6.787], [3.158, 10.449, 15.341], [4.303, 9.062, 12.174], [3.362, 9.729, 8.297], [4.557, 2.524, 7.1], [8.149, 4.062, 5.49], [8.451, 0.153, 7.363], [8.473, 1.536, 8.232], [9.887, 7.878, 10.639], [4.041, 10.38, 9.625], [7.405, 5.312, 7.643], [1.388, 8.509, 9.161], [3.285, 7.091, 7.863], [7.002, 2.208, 8.301], [9.685, 7.836, 5.447], [2.049, 9.802, 16.313], [0.917, 3.28, 12.04], [7.863, 6.345, 9.938], [4.414, 1.746, 12.561], [9.48, 8.517, 13.609], [10.094, 8.308, 15.089], [4.303, 5.373, 14.64], [8.92, 1.608, 9.799], [0.598, 9.521, 15.624], [4.376, 4.826, 8.222], [3.066, 1.102, 12.096], [6.041, 5.986, 11.715], [2.998, 0.867, 10.395], [0.667, 4.537, 9.534], [0.984, 4.418, 7.978], [0.492, 6.96, 14.76], [4.042, 5.021, 13.02], [9.368, 2.627, 7.472], [2.697, 8.321, 16.657], [7.318, 6.586, 5.317], [1.026, 5.926, 5.721], [5.529, 4.662, 5.862], [1.295, 9.891, 19.635], [3.786, 6.368, 21.963], [6.273, 1.122, 23.722], [3.786, 9.867, 21.964], [6.598, 2.857, 19.633], [6.316, 6.368, 21.765], [1.068, 6.364, 21.786], [5.601, 8.116, 16.576], [6.272, 4.619, 23.719], [3.474, 1.114, 23.783], [5.162, 1.159, 20.131], [8.713, 8.116, 23.785], [1.028, 4.614, 23.742], [6.273, 8.124, 23.715], [9.042, 2.861, 21.971], [0.888, 4.704, 12.731], [6.44, 9.917, 19.633], [4.243, 7.896, 18.168], [5.534, 6.076, 18.069], [10.467, 4.647, 20.09], [0.377, 5.97, 17.853], [6.315, 9.875, 21.761], [2.325, 6.365, 23.366], [7.75, 4.564, 19.767], [1.367, 6.346, 19.578], [9.18, 4.525, 18.169], [10.16, 1.113, 22.265], [9.102, 1.156, 18.595], [7.566, 9.866, 23.35], [2.46, 8.25, 19.453], [1.07, 9.866, 21.785], [2.512, 4.636, 19.924], [5.195, 2.792, 18.146], [2.324, 2.863, 23.365], [8.527, 4.85, 16.318], [10.157, 4.612, 22.268], [5.184, 7.992, 20.01], [7.566, 6.366, 23.352], [2.325, 9.865, 23.366], [9.042, 9.864, 21.969], [10.432, 8.033, 20.006], [2.459, 1.109, 20.001], [6.317, 2.864, 21.763], [1.276, 2.938, 19.662], [10.423, 2.81, 18.15], [5.2, 4.575, 20.122], [7.565, 2.862, 23.351], [3.473, 8.115, 23.782], [4.904, 4.617, 22.246], [3.984, 4.482, 18.464], [6.714, 6.333, 19.723], [1.07, 2.859, 21.783], [3.788, 2.866, 21.967], [9.042, 8.366, 18.399], [3.822, 1.222, 18.536], [2.976, 6.218, 18.059], [4.903, 8.119, 22.244], [4.905, 1.117, 22.245], [7.679, 1.112, 20.029], [1.029, 8.116, 23.743], [8.712, 4.612, 23.783], [7.653, 8.238, 19.906], [10.158, 8.115, 22.268], [8.181, 6.487, 18.26], [10.416, 1.168, 20.161], [7.818, 10.011, 18.091], [1.029, 1.117, 23.742], [8.715, 1.112, 23.784], [2.167, 0.106, 17.729], [9.043, 6.365, 21.973], [3.472, 4.617, 23.78], [3.578, 6.824, 14.817], [5.891, 5.409, 14.942], [1.915, 6.184, 16.138], [2.691, 2.916, 18.13], [7.515, 3.823, 11.018], [2.991, 9.991, 12.506], [3.833, 7.518, 12.289], [8.055, 9.745, 12.117], [7.846, 3.566, 14.454], [10.32, 9.952, 18.255], [4.828, 9.941, 18.29], [10.391, 6.696, 12.551], [4.413, 8.731, 15.031], [1.31, 1.358, 8.569], [7.13, 6.503, 16.315], [7.937, 2.73, 18.055], [4.69, 2.003, 14.863]]}, "structure_after_r2SCAN": {"cell_angstrom": [10.5, 10.5, 29.0], "elements": "Si Si Si O O Si O Si O O O O O Si O Si O Si O O O Si O O Si O O O O O Si Si Si O Si Si O Si O O O O Si O Si O O O O O Si Si O O O Si Si O O O Si O O Si O O O O O O O O Hf O O O Hf O O O O O O O O O O O Hf Hf O O O O Hf O Hf Hf Hf Hf Hf O O O O Hf O Hf O Hf Hf O O O O Hf O O Hf O Hf Hf Hf O O Hf Hf O Hf Hf O O O O Hf O O O O O O O O O O Lu O O O O Tl Tl O O Lu Lu Tl Lu O Tl", "tags": "1000001001111010101000100000111111001100000110100011111111101111011010001222122122122221111112211121212112121222112111222112211122122121112212211111111111111111", "positions_angstrom": [[4.458, 6.038, 11.827], [4.351, 6.326, 8.798], [2.448, 8.462, 7.949], [2.838, 4.144, 6.109], [7.627, 9.33, 5.251], [5.653, 1.527, 7.698], [5.266, 0.653, 8.957], [7.677, 0.293, 5.945], [6.146, 0.677, 6.379], [1.702, 1.85, 12.467], [8.614, 5.705, 12.398], [3.874, 6.056, 10.308], [3.336, 4.014, 15.386], [7.079, 5.138, 6.051], [5.464, 9.202, 13.251], [1.261, 4.443, 6.359], [1.432, 3.388, 10.41], [0.442, 7.311, 6.3], [4.685, 9.224, 10.604], [1.574, 8.473, 6.565], [0.241, 3.421, 5.557], [9.214, 2.897, 5.874], [9.821, 2.702, 11.908], [8.537, 1.519, 5.215], [8.112, 7.9, 5.881], [5.745, 7.101, 8.639], [7.882, 7.853, 7.502], [10.353, 6.924, 7.75], [9.589, 4.14, 9.704], [9.01, 7.601, 16.223], [0.222, 7.365, 9.376], [8.864, 3.042, 10.655], [7.516, 5.461, 11.288], [0.92, 6.002, 10.025], [7.291, 6.694, 8.491], [4.309, 4.074, 6.787], [3.19, 10.006, 15.29], [4.294, 9.012, 12.188], [3.362, 9.729, 8.297], [4.557, 2.524, 7.1], [8.149, 4.062, 5.49], [8.451, 0.153, 7.363], [8.473, 1.536, 8.232], [9.881, 7.874, 10.615], [4.085, 10.341, 9.626], [7.405, 5.312, 7.643], [1.405, 8.473, 9.173], [3.285, 7.091, 7.863], [7.002, 2.208, 8.301], [9.685, 7.836, 5.447], [2.11, 9.37, 16.298], [0.911, 3.192, 12.02], [7.874, 6.33, 9.925], [4.384, 1.678, 12.657], [9.557, 8.296, 13.616], [10.134, 7.98, 15.094], [4.322, 4.932, 14.474], [8.892, 1.592, 9.806], [0.624, 9.174, 15.663], [4.376, 4.826, 8.222], [3.072, 1.04, 12.105], [6.071, 6.044, 11.705], [3.087, 0.872, 10.392], [0.644, 4.494, 9.528], [0.984, 4.418, 7.978], [0.566, 6.671, 14.726], [4.084, 4.831, 12.819], [9.368, 2.627, 7.472], [2.749, 7.881, 16.608], [7.318, 6.586, 5.317], [1.026, 5.926, 5.721], [5.529, 4.662, 5.862], [1.391, 9.42, 19.603], [3.885, 5.888, 21.921], [6.372, 0.642, 23.68], [3.885, 9.388, 21.923], [6.698, 2.373, 19.599], [6.414, 5.889, 21.724], [1.167, 5.884, 21.745], [5.674, 7.645, 16.511], [6.371, 4.14, 23.678], [3.572, 0.635, 23.741], [5.266, 0.682, 20.084], [8.812, 7.636, 23.744], [1.126, 4.135, 23.701], [6.372, 7.645, 23.674], [9.141, 2.382, 21.929], [0.958, 4.604, 12.719], [6.522, 9.435, 19.588], [4.305, 7.418, 18.114], [5.599, 5.585, 18.017], [10.55, 4.179, 20.024], [0.438, 5.507, 17.783], [6.414, 9.396, 21.72], [2.424, 5.886, 23.324], [7.842, 4.084, 19.716], [1.426, 5.875, 19.518], [9.252, 4.042, 18.134], [10.259, 0.633, 22.224], [9.188, 0.668, 18.56], [7.665, 9.387, 23.308], [2.54, 7.764, 19.389], [1.168, 9.387, 21.743], [2.594, 4.183, 19.921], [5.271, 2.349, 18.138], [2.423, 2.384, 23.324], [8.564, 4.353, 16.272], [10.256, 4.133, 22.226], [5.266, 7.502, 19.943], [7.664, 5.886, 23.311], [2.423, 9.386, 23.325], [9.141, 9.384, 21.927], [10.519, 7.528, 19.962], [2.564, 0.635, 19.976], [6.416, 2.385, 21.721], [1.355, 2.458, 19.622], [10.502, 2.335, 18.108], [5.311, 4.12, 20.104], [7.664, 2.383, 23.31], [3.572, 7.636, 23.74], [5.003, 4.138, 22.205], [4.062, 4.025, 18.515], [6.796, 5.859, 19.685], [1.169, 2.38, 21.742], [3.887, 2.387, 21.925], [9.115, 7.877, 18.37], [3.914, 0.758, 18.514], [3.044, 5.715, 17.961], [5.002, 7.64, 22.202], [5.004, 0.638, 22.204], [7.78, 0.628, 19.994], [1.128, 7.637, 23.701], [8.81, 4.133, 23.742], [7.741, 7.759, 19.871], [10.257, 7.636, 22.226], [8.24, 6.007, 18.202], [10.519, 0.699, 20.11], [7.894, 9.532, 18.054], [1.128, 0.637, 23.701], [8.814, 0.632, 23.743], [2.244, -0.34, 17.714], [9.142, 5.885, 21.932], [3.571, 4.137, 23.739], [3.689, 6.392, 14.814], [5.901, 4.874, 14.856], [1.965, 5.705, 16.044], [2.775, 2.462, 18.11], [7.471, 3.809, 10.993], [2.958, 9.924, 12.44], [3.845, 7.451, 12.38], [8.131, 9.459, 12.029], [7.828, 2.917, 14.61], [10.399, 9.456, 18.247], [4.894, 9.461, 18.25], [10.472, 6.562, 12.52], [4.49, 8.324, 14.977], [1.174, 1.165, 8.821], [7.137, 5.994, 16.274], [8.014, 2.237, 18.005], [4.665, 1.603, 14.989]]}, "run_times": ["melt and quench of 2 cells with the learned potential PET-MAD, 64 runs (160 atoms): 1,968 to 5,215 s each on 4 vCPUs (AMD EPYC, Intel Xeon).", "r²SCAN relaxation, 125 runs (160 atoms): 128 to 1,288 s each on 16 vCPUs (AMD EPYC, Intel Xeon).", "HSE06 single point, 4 runs (160 atoms): 514 to 918 s each on 16 vCPUs (AMD EPYC, Intel Xeon)."]}